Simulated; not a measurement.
{"formula": "Zn4B6O13", "space_group": "I-43m", "property": "self-trapping of a carrier as a small polaron", "of": {"carrier": "electron"}, "method": {"name": "r²SCAN supercell at one k-point, searched from several distortions in PBEsol, with the carrier's self-interaction avoided by taking its energy from an orbital of the distorted, neutral cell and its forces from a run with a twentieth of it, and corrected for the cell's size", "program": "VASP 6.6.1, with our DFT code for the permittivities, and pydefect 0.10.1 for the correction", "known_error": "In 34 cases in oxides and halides, of which only three were free holes, it agreed with measurement on whether a carrier traps itself."}, "notes": ["A starting distortion around a single atom was calculated for Zn, and for no other element.", "The remaining notes are on the crystal's structure and ground state.", "The gap in r²SCAN is typically 20 to 30% too narrow, by our tests."], "values": {"trapping_energy_eV": 0.0}, "structure": {"cell": {"a": 7.462}, "sites": [["Zn", "8c", 0.1527, 0.1527, 0.1527], ["B", "12d", 0.25, 0.5, 0], ["O", "2a", 0, 0, 0], ["O", "24g", 0.14, 0.14, 0.4151]], "relaxed_in": "r²SCAN", "starting_structure": "a measured one from the Crystallography Open Database"}, "ground_state": {"method": "r²SCAN", "program": "our DFT code", "energy_above_hull_meV_per_atom": 0, "magnetic_order": "none"}, "notes_on_the_results": {"notes": ["The supercell has 92 atoms, and its images lie 10.6 Å apart. In that cell, at one mean-value k-point, away from Γ, VASP relaxed two starting distortions with PBEsol, and then with r²SCAN the lowest that stayed localised. In r²SCAN, at that k-point, the undistorted cell's lowest empty orbital is 53% on O and 47% on Zn, counting only what lies within spheres about the atoms, which would miss much of it if it is s-like. The electron's level is the energy of the lowest empty orbital of the distorted, neutral cell.", "A localised electron is only metastable, and costs 0.10 eV more than a free one at the conduction-band bottom. So the trapping energy is given as 0, though that cost is within this method's error. Its level lies 1.61 eV below that edge, and the distortion costs 1.71 eV.", "36% of its orbital is on one Zn, with 22% on one O nearby. The Zn's 4 bonds to O, of 1.97 Å, lengthen by between 0.10 and 0.39 Å.", "These energies already include pydefect's correction for the cell's small size, mostly for the ions' polarisation beyond it. It lowers the electron's energy by 0.36 eV and deepens its level by 0.75 eV, but those parts depend on the supercell, and only the totals belong to the crystal. The correction uses a high-frequency permittivity of 3.1, and a static permittivity of 7.3."]}, "run_times": {"this_property": ["Our DFT code, r²SCAN single point (23 atoms, 4×4×4 k-mesh): 10 s on 4 vCPUs (AMD EPYC).", "Our DFT code, r²SCAN DFPT Γ-point phonons, permittivity and Born charges with their ground state (23 atoms, 4×4×4 k-mesh, further k-points of its own for the field's response): 81 s on 4 vCPUs (AMD EPYC 9R45).", "pydefect, finite-size charge corrections, 3 runs: 2 to 4 s each on 4 vCPUs (AMD EPYC), summing to 9 s."]}}